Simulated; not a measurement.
{"formula": "MoBr2Cl2", "space_group": "C2/m", "property": "orbital make-up of the electronic states", "method": {"name": "r²SCAN+U+rVV10 (U = 2.7 eV on Mo), with Löwdin's projections of the states", "program": "our DFT code", "known_error": "In our tests on eleven compounds of Cr to Ni, VASP's U, which acts on other orbitals than our DFT code's, gave the d states 1 to 9 points more of the valence edge, in one made the lowest empty state another band's, and moved the d states' centre up by up to 0.4 eV and the anion's p down by up to 0.6 in the five where those were compared, while another choice of orbitals often changes a share by 10 to 60% of itself."}, "notes": ["Our DFT code projects the states on free atoms' orbitals, made orthogonal by Löwdin's method, and our own script averages over energy, so counts and shares are approximate.", "A shell's centre is the mean energy of the middle 80% of its filled states, over all its element's atoms, and its marks are the means around their 10% and 90% points. Its count includes its share of the bonds, so a formally empty shell has one too.", "Energies are from the valence-band top, and states are counted down to −17 eV. A shell may have gaps between its marks, so its centre is a mean and needn't be a level. Weight in a distant band can pull a mark far out, and the centre too.", "The U lowers the filled states of the shell that it acts on and raises the empty ones, so these figures depend on its size.", "The shares of the highest filled and the lowest empty state are means over any states that are degenerate with them. Those within 0.3 eV can differ, since a flatter band nearby can outweigh that state.", "The rest of the states lies in shells that aren't named, such as most elements' outer s, or in no orbital, as between the atoms. Most metals' empty p shells aren't projected on, so their neighbours' counts and shares take in part of that weight.", "These states are calculated without spin–orbit coupling, which would split Br 4p.", "The remaining notes are on the crystal's structure and ground state.", "r²SCAN+U+rVV10 can choose the wrong magnetic order, or give one to a crystal that really has none.", "With a U, an order of the d orbitals can distort a crystal far more than it really does."], "caution": "The crystal's structure or ground state is in some doubt; see the notes after the results.", "structure": {"cell": {"a": 11.422, "b": 8.09, "c": 7.485, "beta": 129.23}, "sites": [["Mo", "4i", -0.0003, 0, -0.247], ["Br", "4i", 0.208, 0, 0.2043], ["Br", "4i", 0.2022, 0, 0.6988], ["Cl", "8j", -0.0001, 0.2862, 0.2466]], "relaxed_in": "r²SCAN+U+rVV10 (U = 2.7 eV on Mo)", "starting_structure": "a calculated one from the Open Quantum Materials Database"}, "values": {"filled_shells": {"Mo 4d": {"electrons_per_atom": 4.5, "centre_eV": null, "lower_mark_eV": null, "upper_mark_eV": -1.0}, "Br 4p": {"electrons_per_atom": 5.2, "centre_eV": -2.53, "lower_mark_eV": -4.3, "upper_mark_eV": -0.9}, "Cl 3p": {"electrons_per_atom": 5.3, "centre_eV": -2.14, "lower_mark_eV": -4.1, "upper_mark_eV": -0.7}}, "shares_within_0.3_eV_of_the_valence_band_top_percent": {"Cl 3p": 56, "Mo 4d": 30, "Br 4p": 13, "the rest": 1}, "shares_within_0.3_eV_of_the_conduction_band_bottom_percent": {"Mo 4d": 59, "Cl 3p": 29, "Br 4p": 10, "the rest": 2}, "shares_of_the_highest_filled_state_percent": {"Cl 3p": 56, "Mo 4d": 29, "Br 4p": 14, "the rest": 1}, "shares_of_the_lowest_empty_state_percent": {"Mo 4d": 62, "Cl 3p": 29, "Br 4p": 7, "the rest": 2}}, "ground_state": {"method": "r²SCAN+U+rVV10", "program": "our DFT code", "energy_above_hull_meV_per_atom": 116, "magnetic_order": "antiferromagnetic"}, "notes_on_the_results": {"notes": ["Part of Mo 4d lies far down, among the s bands, which pull its lower mark down to −7.3 eV, and can pull its centre too, which comes out at −3.43 eV, so neither is given as a value.", "The remaining notes are on the crystal's structure and ground state.", "The electrons with a U may settle in several states, and this is the lowest that a search found in this cell.", "A U works against bonds between atoms of Mo or W, and favours moments in their place. In this crystal, atoms of Mo or W have moments, and their polyhedra share edges or faces. Not all such neighbours really bond. But if these do, their moments, their couplings and the gap may be false, and a form with shorter bonds may be more stable.", "The gap in r²SCAN+U+rVV10 may be too narrow, but a U on Mo or W can also open a gap in a crystal that is really a metal."]}, "run_times": {"this_property": ["Our DFT code, r²SCAN+U+rVV10 single point with density of states (20 atoms, 75 k-points, 320-point k-mesh for the density of states, spin-polarised): 2.4 min on 16 vCPUs (Intel Xeon)."]}}